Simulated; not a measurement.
{"formula": "Ba3SrIn2", "space_group": "Pmc2_1", "property": "orbital make-up of the electronic states", "method": {"name": "r²SCAN, with Löwdin's projections of the states", "program": "our DFT code", "known_error": "In our tests on 61 crystals, our DFT code and VASP agreed within 0.05 eV on a centre and 1 point on a share nine times in ten, but another choice of orbitals often changes a share by 10 to 60% of itself, and typically moves a centre by 0.1 eV, or by 0.3 for an early metal's d and 0.7 for a metal's p."}, "notes": ["Our DFT code projects the states on free atoms' orbitals, made orthogonal by Löwdin's method, and our own script averages over energy, so counts and shares are approximate.", "A shell's centre is the mean energy of the middle 80% of its filled states, over all its element's atoms, and its marks are the means around their 10% and 90% points. Its count includes its share of the bonds, so a formally empty shell has one too.", "Energies are from the Fermi level, and states are counted down to −17 eV. A shell may have gaps between its marks, so its centre is a mean and needn't be a level. Weight in a distant band can pull a mark far out, and the centre too.", "Densities of states are of both spins, and are converged to about 5%, except beside narrow peaks and in dips. Those at the Fermi level are averaged over about 0.1 eV, so beside a steep edge they take in its tail.", "The rest of the states lies in shells that aren't named, such as most elements' outer s, or in no orbital, as between the atoms. Most metals' empty p shells aren't projected on, so their neighbours' counts and shares take in part of that weight.", "The empty d shells of Ba and Sr are projected on for the shares, and not for the counts.", "The d shells of Ba and Sr are wide enough to take in part of the neighbours' states, so their weight at the Fermi level can be too high.", "These states are calculated without spin–orbit coupling, which would split Ba 5p and In 5p."], "caution": "The crystal's structure or ground state is in some doubt; see the notes after the results.", "structure": {"cell": {"a": 5.883, "b": 10.968, "c": 8.051}, "sites": [["Ba", "2a", 0, 0.0615, 0], ["Ba", "2a", 0, 0.3241, 0.3514], ["Ba", "2b", 0.5, 0.1769, 0.7002], ["Sr", "2b", 0.5, 0.4419, 0.0478], ["In", "2a", 0, 0.36, 0.7983], ["In", "2b", 0.5, 0.1484, 0.251]], "relaxed_in": "r²SCAN", "starting_structure": "a calculated one from the Alexandria database"}, "values": {"filled_shells": {"Ba 5p": {"electrons_per_atom": 6.0, "centre_eV": -14.18, "lower_mark_eV": -14.6, "upper_mark_eV": -13.9}, "In 5s": {"electrons_per_atom": 1.7, "centre_eV": -4.83, "lower_mark_eV": -5.2, "upper_mark_eV": -4.0}, "In 5p": {"electrons_per_atom": 3.4, "centre_eV": -0.71, "lower_mark_eV": -2.2, "upper_mark_eV": -0.1}}, "states_at_the_fermi_level_per_eV_per_atom": 1.04, "mean_states_per_eV_per_atom_in_ranges_from_the_fermi_level": {"−1.5 to 0 eV": 0.96, "−0.3 to 0 eV": 1.3, "0 to 0.3 eV": 0.88, "0 to 1.5 eV": 0.78}, "shares_at_the_fermi_level_percent": {"In 5p": 48, "Ba 5d": 35, "Sr 4d": 10, "In 5s": 1, "the rest": 7}, "states_at_the_fermi_level_per_eV_per_atom_of_its_element": {"Ba 5d": 0.72, "Sr 4d": 0.62, "In 5s": 0.018, "In 5p": 1.49}}, "ground_state": {"method": "r²SCAN", "program": "our DFT code", "energy_above_hull_meV_per_atom": 16, "magnetic_order": "antiferromagnetic", "kind_of_order_is_decided_in_this_method": false}, "notes_on_the_results": {"notes": ["Within 1.5 eV of the Fermi level the density of states, per eV and atom and averaged over about 0.1 eV, is highest (1.46) at +1.10 eV. Within 1.5 eV of the Fermi level it is lowest (0.11) at +0.60 eV.", "The remaining notes are on the crystal's structure and ground state.", "The magnetic order is undecided, since the lowest states are too close to rank with confidence. Only some starts reach its moments, and DFT often gives such a metal moments that the real one lacks, so this one's may not be real."]}, "run_times": {"this_property": ["Our DFT code, r²SCAN single point with density of states, 4 runs (24 atoms, 90 k-points, 264-point k-mesh for the density of states, spin-polarised): 10 to 34 min each on 16 vCPUs (AMD EPYC), summing to 89 min.", "Of these, the runs added for the analysis of the shells (methods run: r²SCAN) used 12 vCPU-hours.", "Of these, the runs added for the analysis of the Fermi level (methods run: r²SCAN) used 12 vCPU-hours.", "A calculation may also rest on runs that weren't added for it."]}}